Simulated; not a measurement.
{"series": "X–H + H on an anion → bare X + H₂, in a cell of charge +1 (X is the site's own atom), at the dangling bond that H168 leaves in a stack of Si₃N₄ on the polar faces of Al₀.₂₅Ga₀.₇₅N, and in stacks of the same bonding, by the channel's share of Al", "what_changes": "the channel's share of Al", "about": "These values are gathered from the members' own records, and the series may have further members that aren't given here. A pair of members is compared in the methods that have both. The methods disagree on it if two put it in opposite orders, each by more than any stated margin, and it's otherwise too close to tell if one is within that margin. Signs are counted likewise. A percentage is null where the mean size is within the margin. Agreement between methods doesn't show that they're right.", "quantities": [{"quantity": "the barrier from the start, in eV", "methods_and_checks": [{"for": ["0%: a dangling bond on Si, backed by three N, with GaN"], "about": "Plane-wave PAW DFT, with waves that fade out about a cutoff of 510 eV and end at 561, the one k-point (¼, ¼, ¼) and 0.01 eV of Gaussian smearing. A learned potential proposed each route, and r²SCAN and HSE06 each relaxed its ends and its elastic band, unless a member's note says otherwise. The other hybrids are single points on HSE06's path, and the other functionals on r²SCAN's. Each member has its own lowest route, so the partner atoms can differ, as well as what the series changes. A route has a start and an end. Each is this route's own local minimum, with the reactants or the products side by side, and their lowest form can lie well under it. A site alone was relaxed once from the clean stack's structure, with no search for lower forms. Against 10 measured activation energies of H₂'s reaction with dangling bonds and of the H's loss, with zero-point terms, HSE06 was 0.35 eV off on average (16% of their size). That missed our marks, but beat predicting no change between like cases. The others' mean misses were: HISS 0.36 eV (17%), r²SCAN 0.39 eV (18%). At the Si and Ge of a channel, its barriers counted from H₂ in the gas were on average 0.33 eV too low (21%), and its energies to free an H atom 0.48 eV too high (18%). Some of the measured barriers count from H₂ dissolved in the oxide, which could move that first error by 0.1 eV (6%) either way. Those are all in Si, SiGe, SiC or SiO₂, and no other material's, passivant's or step's energy was checked. For Si₃N₄ on the polar faces of GaN, the HSE06 barrier for holes from amorphous Si₃N₄ into GaN, at its (0001) face, is 0.10 eV (23%) over the median of 4 laboratories' measurements, which span 1.6 eV. For Si₃N₄ on the polar faces of GaN, the HSE06 barrier for holes from GaN into amorphous Si₃N₄, at its (000-1) face, is 0.51 eV (11% of the latter layer's calculated gap) under the median of 2 laboratories' measurements. At the nitride's K centre (a dangling bond on Si with three N behind it), HSE06 had the neutral's spin on that Si, as measured, at 6 of 6 sites, and the measured negative U at 2 of 6 sites (with no value at 1). The mean of its two levels was 1.22 eV too low (27% of the gap). This is no independent check. "}, {"for": ["25%: a dangling bond on Si, backed by three N, with Al₀.₂₅Ga₀.₇₅N"], "about": "Plane-wave PAW DFT, with waves that fade out about a cutoff of 510 eV and end at 561, the one k-point (¼, ¼, ¼) and 0.01 eV of Gaussian smearing. A learned potential proposed each route, and r²SCAN and HSE06 each relaxed its ends and its elastic band, unless a member's note says otherwise. The other hybrids are single points on HSE06's path, and the other functionals on r²SCAN's. Each member has its own lowest route, so the partner atoms can differ, as well as what the series changes. A route has a start and an end. Each is this route's own local minimum, with the reactants or the products side by side, and their lowest form can lie well under it. A site alone was relaxed once from the clean stack's structure, with no search for lower forms. Against 10 measured activation energies of H₂'s reaction with dangling bonds and of the H's loss, with zero-point terms, HSE06 was 0.35 eV off on average (16% of their size). That missed our marks, but beat predicting no change between like cases. The others' mean misses were: HISS 0.36 eV (17%), r²SCAN 0.39 eV (18%). At the Si and Ge of a channel, its barriers counted from H₂ in the gas were on average 0.33 eV too low (21%), and its energies to free an H atom 0.48 eV too high (18%). Some of the measured barriers count from H₂ dissolved in the oxide, which could move that first error by 0.1 eV (6%) either way. Those are all in Si, SiGe, SiC or SiO₂, and no other material's, passivant's or step's energy was checked. For Si₃N₄ on the polar faces of Al₀.₂₅Ga₀.₇₅N, the HSE06 barrier for holes from Al₀.₂₅Ga₀.₇₅N into amorphous Si₃N₄, at its (0001) face, is 0.83 eV (19% of the latter layer's calculated gap) under one laboratory's measurement. For Si₃N₄ on the polar faces of Al₀.₂₅Ga₀.₇₅N, the HSE06 barrier for electrons from Al₀.₂₅Ga₀.₇₅N into amorphous Si₃N₄, at its (0001) face, is 0.70 eV (94%) over one laboratory's measurement. At the nitride's K centre (a dangling bond on Si with three N behind it), HSE06 had the neutral's spin on that Si, as measured, at 6 of 6 sites, and the measured negative U at 2 of 6 sites (with no value at 1). The mean of its two levels was 1.22 eV too low (27% of the gap). This is no independent check. "}], "members": [{"member": "0%: a dangling bond on Si, backed by three N, with GaN", "note": "In HSE06 and r²SCAN the step between the relaxed ends differs from its name, as N179–Si189 also breaks and N7–Si167 also forms.", "HSE06": 1.91, "HISS": 2.02, "r²SCAN": 1.87}, {"member": "25%: a dangling bond on Si, backed by three N, with Al₀.₂₅Ga₀.₇₅N", "note": "In HSE06 the step between the relaxed ends differs from its name, as N179–Si189 also breaks. In HSE06 and r²SCAN the end lies under 0.03 eV below the top, and so is hardly a minimum. The two paths differ in whether N179–Si189 changes, so some of the functionals' spread may come from that.", "HSE06": 1.87, "HISS": 1.98, "r²SCAN": 1.84}], "agreement": {"margin": 0.05, "all methods": {"on_each_member's_sign": {"agree": 2, "disagree": 0}, "on_each_pair's_order": {"agree": 0, "disagree": 0, "too_close_to_tell": 1}}, "HISS against HSE06": {"on_each_member's_sign": {"agree": 2, "disagree": 0}, "on_each_pair's_order": {"agree": 0, "disagree": 0, "too_close_to_tell": 1}, "mean_difference": 0.11, "mean_absolute_difference_as_percent_of_the_mean_size": 5.8, "mean_absolute_difference_in_changes_between_members_as_percent_of_their_mean_size": null}, "r²SCAN against HSE06": {"on_each_member's_sign": {"agree": 2, "disagree": 0}, "on_each_pair's_order": {"agree": 0, "disagree": 0, "too_close_to_tell": 1}, "mean_difference": -0.035, "mean_absolute_difference_as_percent_of_the_mean_size": 1.9, "mean_absolute_difference_in_changes_between_members_as_percent_of_their_mean_size": null}}}, {"quantity": "the reverse barrier, in eV", "methods_and_checks": [{"for": ["0%: a dangling bond on Si, backed by three N, with GaN"], "about": "Plane-wave PAW DFT, with waves that fade out about a cutoff of 510 eV and end at 561, the one k-point (¼, ¼, ¼) and 0.01 eV of Gaussian smearing. A learned potential proposed each route, and r²SCAN and HSE06 each relaxed its ends and its elastic band, unless a member's note says otherwise. The other hybrids are single points on HSE06's path, and the other functionals on r²SCAN's. Each member has its own lowest route, so the partner atoms can differ, as well as what the series changes. A route has a start and an end. Each is this route's own local minimum, with the reactants or the products side by side, and their lowest form can lie well under it. A site alone was relaxed once from the clean stack's structure, with no search for lower forms. Against 10 measured activation energies of H₂'s reaction with dangling bonds and of the H's loss, with zero-point terms, HSE06 was 0.35 eV off on average (16% of their size). That missed our marks, but beat predicting no change between like cases. The others' mean misses were: HISS 0.36 eV (17%), r²SCAN 0.39 eV (18%). At the Si and Ge of a channel, its barriers counted from H₂ in the gas were on average 0.33 eV too low (21%), and its energies to free an H atom 0.48 eV too high (18%). Some of the measured barriers count from H₂ dissolved in the oxide, which could move that first error by 0.1 eV (6%) either way. Those are all in Si, SiGe, SiC or SiO₂, and no other material's, passivant's or step's energy was checked. For Si₃N₄ on the polar faces of GaN, the HSE06 barrier for holes from amorphous Si₃N₄ into GaN, at its (0001) face, is 0.10 eV (23%) over the median of 4 laboratories' measurements, which span 1.6 eV. For Si₃N₄ on the polar faces of GaN, the HSE06 barrier for holes from GaN into amorphous Si₃N₄, at its (000-1) face, is 0.51 eV (11% of the latter layer's calculated gap) under the median of 2 laboratories' measurements. At the nitride's K centre (a dangling bond on Si with three N behind it), HSE06 had the neutral's spin on that Si, as measured, at 6 of 6 sites, and the measured negative U at 2 of 6 sites (with no value at 1). The mean of its two levels was 1.22 eV too low (27% of the gap). This is no independent check. "}, {"for": ["25%: a dangling bond on Si, backed by three N, with Al₀.₂₅Ga₀.₇₅N"], "about": "Plane-wave PAW DFT, with waves that fade out about a cutoff of 510 eV and end at 561, the one k-point (¼, ¼, ¼) and 0.01 eV of Gaussian smearing. A learned potential proposed each route, and r²SCAN and HSE06 each relaxed its ends and its elastic band, unless a member's note says otherwise. The other hybrids are single points on HSE06's path, and the other functionals on r²SCAN's. Each member has its own lowest route, so the partner atoms can differ, as well as what the series changes. A route has a start and an end. Each is this route's own local minimum, with the reactants or the products side by side, and their lowest form can lie well under it. A site alone was relaxed once from the clean stack's structure, with no search for lower forms. Against 10 measured activation energies of H₂'s reaction with dangling bonds and of the H's loss, with zero-point terms, HSE06 was 0.35 eV off on average (16% of their size). That missed our marks, but beat predicting no change between like cases. The others' mean misses were: HISS 0.36 eV (17%), r²SCAN 0.39 eV (18%). At the Si and Ge of a channel, its barriers counted from H₂ in the gas were on average 0.33 eV too low (21%), and its energies to free an H atom 0.48 eV too high (18%). Some of the measured barriers count from H₂ dissolved in the oxide, which could move that first error by 0.1 eV (6%) either way. Those are all in Si, SiGe, SiC or SiO₂, and no other material's, passivant's or step's energy was checked. For Si₃N₄ on the polar faces of Al₀.₂₅Ga₀.₇₅N, the HSE06 barrier for holes from Al₀.₂₅Ga₀.₇₅N into amorphous Si₃N₄, at its (0001) face, is 0.83 eV (19% of the latter layer's calculated gap) under one laboratory's measurement. For Si₃N₄ on the polar faces of Al₀.₂₅Ga₀.₇₅N, the HSE06 barrier for electrons from Al₀.₂₅Ga₀.₇₅N into amorphous Si₃N₄, at its (0001) face, is 0.70 eV (94%) over one laboratory's measurement. At the nitride's K centre (a dangling bond on Si with three N behind it), HSE06 had the neutral's spin on that Si, as measured, at 6 of 6 sites, and the measured negative U at 2 of 6 sites (with no value at 1). The mean of its two levels was 1.22 eV too low (27% of the gap). This is no independent check. "}], "members": [{"member": "0%: a dangling bond on Si, backed by three N, with GaN", "note": "In HSE06 and r²SCAN the step between the relaxed ends differs from its name, as N179–Si189 also breaks and N7–Si167 also forms.", "HSE06": 0.37, "HISS": 0.32, "r²SCAN": 0.37}, {"member": "25%: a dangling bond on Si, backed by three N, with Al₀.₂₅Ga₀.₇₅N", "note": "In HSE06 the step between the relaxed ends differs from its name, as N179–Si189 also breaks. In HSE06 and r²SCAN the end lies under 0.03 eV below the top, and so is hardly a minimum. The two paths differ in whether N179–Si189 changes, so some of the functionals' spread may come from that.", "HSE06": 0.02, "HISS": 0.04, "r²SCAN": 0.02}], "agreement": {"margin": 0.05, "all methods": {"on_each_member's_sign": {"agree": 1, "disagree": 0, "too_close_to_tell": 1}, "on_each_pair's_order": {"agree": 1, "disagree": 0}}, "HISS against HSE06": {"on_each_member's_sign": {"agree": 1, "disagree": 0, "too_close_to_tell": 1}, "on_each_pair's_order": {"agree": 1, "disagree": 0}, "mean_difference": -0.015, "mean_absolute_difference_as_percent_of_the_mean_size": 17.9, "mean_absolute_difference_in_changes_between_members_as_percent_of_their_mean_size": 20.0}, "r²SCAN against HSE06": {"on_each_member's_sign": {"agree": 1, "disagree": 0, "too_close_to_tell": 1}, "on_each_pair's_order": {"agree": 1, "disagree": 0}, "mean_difference": 0.0, "mean_absolute_difference_as_percent_of_the_mean_size": 0.0, "mean_absolute_difference_in_changes_between_members_as_percent_of_their_mean_size": 0.0}}}, {"quantity": "the reaction energy, in eV", "methods_and_checks": [{"for": ["0%: a dangling bond on Si, backed by three N, with GaN"], "about": "Plane-wave PAW DFT, with waves that fade out about a cutoff of 510 eV and end at 561, the one k-point (¼, ¼, ¼) and 0.01 eV of Gaussian smearing. A learned potential proposed each route, and r²SCAN and HSE06 each relaxed its ends and its elastic band, unless a member's note says otherwise. The other hybrids are single points on HSE06's path, and the other functionals on r²SCAN's. Each member has its own lowest route, so the partner atoms can differ, as well as what the series changes. A route has a start and an end. Each is this route's own local minimum, with the reactants or the products side by side, and their lowest form can lie well under it. A site alone was relaxed once from the clean stack's structure, with no search for lower forms. Against 10 measured activation energies of H₂'s reaction with dangling bonds and of the H's loss, with zero-point terms, HSE06 was 0.35 eV off on average (16% of their size). That missed our marks, but beat predicting no change between like cases. The others' mean misses were: HISS 0.36 eV (17%), r²SCAN 0.39 eV (18%). At the Si and Ge of a channel, its barriers counted from H₂ in the gas were on average 0.33 eV too low (21%), and its energies to free an H atom 0.48 eV too high (18%). Some of the measured barriers count from H₂ dissolved in the oxide, which could move that first error by 0.1 eV (6%) either way. Those are all in Si, SiGe, SiC or SiO₂, and no other material's, passivant's or step's energy was checked. For Si₃N₄ on the polar faces of GaN, the HSE06 barrier for holes from amorphous Si₃N₄ into GaN, at its (0001) face, is 0.10 eV (23%) over the median of 4 laboratories' measurements, which span 1.6 eV. For Si₃N₄ on the polar faces of GaN, the HSE06 barrier for holes from GaN into amorphous Si₃N₄, at its (000-1) face, is 0.51 eV (11% of the latter layer's calculated gap) under the median of 2 laboratories' measurements. At the nitride's K centre (a dangling bond on Si with three N behind it), HSE06 had the neutral's spin on that Si, as measured, at 6 of 6 sites, and the measured negative U at 2 of 6 sites (with no value at 1). The mean of its two levels was 1.22 eV too low (27% of the gap). This is no independent check. "}, {"for": ["25%: a dangling bond on Si, backed by three N, with Al₀.₂₅Ga₀.₇₅N"], "about": "Plane-wave PAW DFT, with waves that fade out about a cutoff of 510 eV and end at 561, the one k-point (¼, ¼, ¼) and 0.01 eV of Gaussian smearing. A learned potential proposed each route, and r²SCAN and HSE06 each relaxed its ends and its elastic band, unless a member's note says otherwise. The other hybrids are single points on HSE06's path, and the other functionals on r²SCAN's. Each member has its own lowest route, so the partner atoms can differ, as well as what the series changes. A route has a start and an end. Each is this route's own local minimum, with the reactants or the products side by side, and their lowest form can lie well under it. A site alone was relaxed once from the clean stack's structure, with no search for lower forms. Against 10 measured activation energies of H₂'s reaction with dangling bonds and of the H's loss, with zero-point terms, HSE06 was 0.35 eV off on average (16% of their size). That missed our marks, but beat predicting no change between like cases. The others' mean misses were: HISS 0.36 eV (17%), r²SCAN 0.39 eV (18%). At the Si and Ge of a channel, its barriers counted from H₂ in the gas were on average 0.33 eV too low (21%), and its energies to free an H atom 0.48 eV too high (18%). Some of the measured barriers count from H₂ dissolved in the oxide, which could move that first error by 0.1 eV (6%) either way. Those are all in Si, SiGe, SiC or SiO₂, and no other material's, passivant's or step's energy was checked. For Si₃N₄ on the polar faces of Al₀.₂₅Ga₀.₇₅N, the HSE06 barrier for holes from Al₀.₂₅Ga₀.₇₅N into amorphous Si₃N₄, at its (0001) face, is 0.83 eV (19% of the latter layer's calculated gap) under one laboratory's measurement. For Si₃N₄ on the polar faces of Al₀.₂₅Ga₀.₇₅N, the HSE06 barrier for electrons from Al₀.₂₅Ga₀.₇₅N into amorphous Si₃N₄, at its (0001) face, is 0.70 eV (94%) over one laboratory's measurement. At the nitride's K centre (a dangling bond on Si with three N behind it), HSE06 had the neutral's spin on that Si, as measured, at 6 of 6 sites, and the measured negative U at 2 of 6 sites (with no value at 1). The mean of its two levels was 1.22 eV too low (27% of the gap). This is no independent check. "}], "members": [{"member": "0%: a dangling bond on Si, backed by three N, with GaN", "note": "In HSE06 and r²SCAN the step between the relaxed ends differs from its name, as N179–Si189 also breaks and N7–Si167 also forms.", "HSE06": 1.53, "HISS": 1.7, "r²SCAN": 1.5}, {"member": "25%: a dangling bond on Si, backed by three N, with Al₀.₂₅Ga₀.₇₅N", "note": "In HSE06 the step between the relaxed ends differs from its name, as N179–Si189 also breaks. In HSE06 and r²SCAN the end lies under 0.03 eV below the top, and so is hardly a minimum. The two paths differ in whether N179–Si189 changes, so some of the functionals' spread may come from that.", "HSE06": 1.85, "HISS": 1.95, "r²SCAN": 1.82}], "agreement": {"margin": 0.05, "all methods": {"on_each_member's_sign": {"agree": 2, "disagree": 0}, "on_each_pair's_order": {"agree": 1, "disagree": 0}}, "HISS against HSE06": {"on_each_member's_sign": {"agree": 2, "disagree": 0}, "on_each_pair's_order": {"agree": 1, "disagree": 0}, "mean_difference": 0.135, "mean_absolute_difference_as_percent_of_the_mean_size": 8.0, "mean_absolute_difference_in_changes_between_members_as_percent_of_their_mean_size": 21.9}, "r²SCAN against HSE06": {"on_each_member's_sign": {"agree": 2, "disagree": 0}, "on_each_pair's_order": {"agree": 1, "disagree": 0}, "mean_difference": -0.03, "mean_absolute_difference_as_percent_of_the_mean_size": 1.8, "mean_absolute_difference_in_changes_between_members_as_percent_of_their_mean_size": 0.0}}}]}